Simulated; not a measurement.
{"subject": "Diffusion of Be along the Σ3 (112)[1-10] symmetric tilt boundary of Mo (bcc)", "series": ["Solutes and the host's own atoms diffusing along the Σ3 (112)[1-10] symmetric tilt boundary of Mo (bcc), in which the moving element changes", "Diffusion of Be along grain boundaries of Mo (bcc), in which the boundary changes", "Diffusion of Be along the Σ3 (112)[1-10] symmetric tilt boundary of metals, in which the host changes"], "method": "Plane-wave PAW r²SCAN, at a cutoff of 450 eV, with no spin–orbit coupling, zero-point energy, tunnelling or entropy. The periodic cell has 120 sites and one defect, 8.9 Å from its images. Its size is fixed, as are the atoms at its second boundary, 12.9 Å away. The perfect crystal's cell has 128 sites, and meshes that are about as dense. A learned potential proposed the defect's forms and the hops between them, some of several atoms at once, within about 4.5 Å of the boundary. An optimiser of ours then relaxed on r²SCAN's forces the forms that might be lowest, and the forms and saddles of the lowest routes, aiming at 0.03 eV/Å, on 6 k-points and with a Gaussian smearing of 0.25 eV. Those runs had no spin. It passed by those of the host's hops that the potential, corrected by the case's DFT results, put about 0.3 eV or more under their route's top. Hops in which atoms pass from site to site in a ring round the cell were left out. Each relaxed hop was traced from end to end, in steps that move no atom by more than about 1 Å, so a short one may have no points but its ends and its top. No frequencies were calculated. Each energy is a single point on 30 k-points, with a search for lower electronic states, extrapolated from a smearing of 0.15 eV. There the program solves a few k-points and interpolates to the rest, and the search's trials take a coarser mesh. The other methods are such single points on r²SCAN's deciding structures, on 30 k-points, scaled to their own volume of Mo: PBEsol (300 eV, lengths × 0.9932) and RPBE (300 eV, lengths × 1.008). Lengths, charges and moments are r²SCAN's. A route is a chain of hops that carries Be on without end, at least partly along the named direction, and its migration barrier is its highest point over that defect's lowest form. A guest and its vacancy or extra atom travel together, within about half the cell's width, so routes on which they part are left out. Each activation energy counts from the lowest state in its own cell, so where the boundary binds the mover it can have a higher one than the crystal and still carry more. An activation energy adds the cost of forming that defect from the lowest state of Be in the same cell, with the host's atoms taken from or given to the perfect crystal.", "known_errors": "In random cases without a gap, a second search, twice as hard and on another potential, changed the easiest direction's value by 0.03 eV on average (2% of the mean value), and by over 0.1 eV in 4 of 32, and the other direction's by 0.02 eV on average (1% of the mean value), and by over 0.1 eV in 3 of 32. In tests, mostly of metals' grain boundaries, a new search in a cell of about twice the area changed the easiest direction's value by 0.15 eV on average (8% of the mean value), and by over 0.1 eV in 7 of 12, and the other direction's by 0.13 eV on average (6% of the mean value), and by over 0.1 eV in 3 of 11. One ordered boundary or interface at 0 K isn't a real one, which is more disordered and has many routes.", "lab_check": "This sort missed its lab check, of activation energies in metals. Differences between guests in one metal were off by 0.41 eV, or 148% of their measured size. Differences between metals' self-diffusion were off by 0.50 eV, or 54% of their measured size. Most guests' measurements are of the triple product, which includes segregation, and were compared with the route's top over the guest in the perfect crystal. The median of three of our higher-energy boundaries stood for a polycrystal. Each was taken in its easiest direction, though a real polycrystal needs the harder ones too.", "clean_boundary": {"method": "r²SCAN", "crystal": "bcc", "sigma": 3, "disorientation_deg": 60.0, "energy_J_m2": 0.627, "excess_volume_A": 0.07, "work_of_separation_J_m2": 5.64, "roomiest_hole_radius_A": 1.95, "roomiest_hole_radius_in_the_bulk_A": 1.76, "repeat_in_coincidence_cells": 1, "found_by": "A search of 3,682 trials on interatomic potentials, ranked by the learned PET-MAD, varied the grains' slide, the boundary's number of atoms and its repeat, at the crystal's composition. r²SCAN relaxed the lowest candidates, and this is the lowest of those that ended soundly, or the simplest that ties with it."}, "doubts": ["Some of these results are doubtful; see the notes after them."], "in_the_perfect_crystal": [{"defect": "Be on a site", "searched": {"PET-MAD": {"starts": 5, "forms": 1}, "r²SCAN": {"forms": 1}}, "forms": [{"form": "A", "Be": {"neighbours_A": {"Mo": [2.73, 2.73, 2.73, 2.73, 2.73, 2.73, 2.73, 2.73, 3.09, 3.1, 3.1, 3.1, 3.1, 3.1]}, "next_atom_beyond_those_A": 4.45, "Voronoi_volume_A3": 15.4, "from_the_nearest_Mo_site_A": 0.0, "Bader_charge_e": 0.71}, "over_the_lowest_form_eV": {"r²SCAN": 0.0}}], "lowest_form_over_the_lowest_state_of_Be_here_eV": {"r²SCAN": 0.0, "PBEsol": 0.0, "RPBE": 0.0}}, {"defect": "Be in place of Mo, with one Mo vacancy", "searched": {"PET-MAD": {"starts": 25, "forms": 8, "paths": 19}, "r²SCAN": {"forms": 8, "paths": 2, "further_tops_looked_at": 1}}, "forms": [{"form": "A", "Be": {"neighbours_A": {"Mo": [2.73, 2.73, 2.73, 2.73, 2.73, 2.73, 2.73, 2.74, 3.09, 3.09, 3.09, 3.09, 3.09, 3.1]}, "next_atom_beyond_those_A": 4.45, "Voronoi_volume_A3": 15.4, "from_the_nearest_Mo_site_A": 0.0, "Bader_charge_e": 0.71}, "emptiest_Mo_site_before_it_was_emptied": {"neighbours_A": {"Mo": [2.73, 2.73, 2.73, 2.73, 2.73, 2.73, 2.73, 2.73, 3.15, 3.15, 3.15, 3.15, 3.15, 3.15]}, "next_atom_beyond_those_A": 4.46, "Voronoi_volume_A3": 15.6}, "nearest_atom_to_that_site_now_A": 2.7, "Be_to_that_A": 5.23, "over_the_lowest_form_eV": {"r²SCAN": 0.0}}, {"form": "B", "Be": {"neighbours_A": {"Mo": [2.73, 2.73, 2.73, 2.73, 2.73, 2.73, 2.74, 2.74, 3.09, 3.09, 3.09, 3.09, 3.1, 3.11]}, "next_atom_beyond_those_A": 4.45, "Voronoi_volume_A3": 15.5, "from_the_nearest_Mo_site_A": 0.01, "Bader_charge_e": 0.71}, "emptiest_Mo_site_before_it_was_emptied": {"neighbours_A": {"Mo": [2.73, 2.73, 2.73, 2.73, 2.73, 2.73, 2.73, 2.73, 3.15, 3.15, 3.15, 3.15, 3.15, 3.15]}, "next_atom_beyond_those_A": 4.46, "Voronoi_volume_A3": 15.6}, "nearest_atom_to_that_site_now_A": 2.71, "Be_to_that_A": 6.86, "over_the_lowest_form_eV": {"r²SCAN": 0.01}}, {"form": "C", "Be": {"neighbours_A": {"Mo": [2.7, 2.7, 2.7, 2.72, 2.73, 2.73, 2.73, 3.09, 3.09, 3.09, 3.09, 3.09, 3.09]}, "next_atom_beyond_those_A": 4.44, "Voronoi_volume_A3": 16.7, "from_the_nearest_Mo_site_A": 0.02, "Bader_charge_e": 0.66}, "emptiest_Mo_site_before_it_was_emptied": {"neighbours_A": {"Mo": [2.73, 2.73, 2.73, 2.73, 2.73, 2.73, 2.73, 2.73, 3.15, 3.15, 3.15, 3.15, 3.15, 3.15]}, "next_atom_beyond_those_A": 4.46, "Voronoi_volume_A3": 15.6}, "nearest_atom_to_that_site_now_A": 2.67, "Be_to_that_A": 2.74, "over_the_lowest_form_eV": {"r²SCAN": 0.02}}, {"form": "D", "Be": {"neighbours_A": {"Mo": [2.73, 2.73, 2.73, 2.73, 2.73, 2.73, 2.73, 2.73, 3.08, 3.08, 3.09, 3.1, 3.1, 3.1]}, "next_atom_beyond_those_A": 4.45, "Voronoi_volume_A3": 15.4, "from_the_nearest_Mo_site_A": 0.0, "Bader_charge_e": 0.7}, "emptiest_Mo_site_before_it_was_emptied": {"neighbours_A": {"Mo": [2.73, 2.73, 2.73, 2.73, 2.73, 2.73, 2.73, 2.73, 3.15, 3.15, 3.15, 3.15, 3.15, 3.15]}, "next_atom_beyond_those_A": 4.46, "Voronoi_volume_A3": 15.6}, "nearest_atom_to_that_site_now_A": 2.7, "Be_to_that_A": 4.46, "over_the_lowest_form_eV": {"r²SCAN": 0.06}}, {"form": "E", "Be": {"neighbours_A": {"Mo": [2.7, 2.7, 2.7, 2.7, 2.73, 2.74, 2.74, 2.74, 3.05, 3.08, 3.08, 3.08, 3.08]}, "next_atom_beyond_those_A": 4.42, "Voronoi_volume_A3": 15.5, "from_the_nearest_Mo_site_A": 0.05, "Bader_charge_e": 0.61}, "emptiest_Mo_site_before_it_was_emptied": {"neighbours_A": {"Mo": [2.73, 2.73, 2.73, 2.73, 2.73, 2.73, 2.73, 2.73, 3.15, 3.15, 3.15, 3.15, 3.15, 3.15]}, "next_atom_beyond_those_A": 4.46, "Voronoi_volume_A3": 15.6}, "nearest_atom_to_that_site_now_A": 2.7, "Be_to_that_A": 3.2, "over_the_lowest_form_eV": {"r²SCAN": 0.21}}], "lowest_form_over_the_lowest_state_of_Be_here_eV": {"r²SCAN": 3.07, "PBEsol": 2.99, "RPBE": 2.77}, "main_hops": [{"hop": 1, "between_forms": ["C", "C"], "atoms_that_move_A": [["Be", 2.76]], "Be_at_the_top": {"neighbours_A": {"Mo": [2.59, 2.59, 2.59, 2.59, 2.59, 2.59]}, "next_atom_beyond_those_A": 3.39, "Voronoi_volume_A3": 18.6}, "top_over_its_two_ends_eV": {"r²SCAN": [0.5, 0.5]}, "top_over_the_lowest_form_eV": {"r²SCAN": 0.52}}, {"hop": 2, "between_forms": ["C", "E"], "atoms_that_move_A": [["Mo", 2.64]], "Mo_at_the_top": {"neighbours_A": {"Mo": [2.58, 2.59, 2.72, 2.74, 2.75], "Be": [2.67]}, "next_atom_beyond_those_A": 3.12, "Voronoi_volume_A3": 19.1, "Bader_charge_e": -0.0}, "top_over_its_two_ends_eV": {"r²SCAN": [1.27, 1.08]}, "top_over_the_lowest_form_eV": {"r²SCAN": 1.29}}], "lowest_route_in_any_direction": {"hops_in_a_repeat": 5, "repeat_A": 2.74, "highest_hop": 2, "migration_barrier_eV": {"r²SCAN": 1.29, "PBEsol": 1.21, "RPBE": 1.15}}}, {"defect": "Be as an interstitial, or on a site beside an interstitial Mo atom", "searched": {"PET-MAD": {"starts": 47, "forms": 5, "paths": 98}, "r²SCAN": {"forms": 1, "paths": 1}}, "forms": [{"form": "A", "Be": {"neighbours_A": {"Mo": [2.03, 2.03, 2.26, 2.26, 2.26, 2.26]}, "next_atom_beyond_those_A": 3.52, "Voronoi_volume_A3": 10.3, "from_the_nearest_Mo_site_A": 1.58, "Bader_charge_e": 1.01}, "over_the_lowest_form_eV": {"r²SCAN": 0.0}}], "lowest_form_over_the_lowest_state_of_Be_here_eV": {"r²SCAN": 3.15, "PBEsol": 3.23, "RPBE": 3.0}, "main_hops": [{"hop": 1, "between_forms": ["A", "A"], "atoms_that_move_A": [["Be", 1.58]], "Be_at_the_top": {"neighbours_A": {"Mo": [2.1, 2.1, 2.1, 2.1]}, "next_atom_beyond_those_A": 2.76, "Voronoi_volume_A3": 11.0, "Bader_charge_e": 0.99}, "top_over_its_two_ends_eV": {"r²SCAN": [0.81, 0.81]}, "top_over_the_lowest_form_eV": {"r²SCAN": 0.81}}], "lowest_route_in_any_direction": {"hops_in_a_repeat": 2, "repeat_A": 3.15, "highest_hop": 1, "migration_barrier_eV": {"r²SCAN": 0.81, "PBEsol": 0.73, "RPBE": 0.72}}}], "at_the_boundary": [{"defect": "Be on a site", "searched": {"PET-MAD": {"starts": 20, "forms": 4}, "r²SCAN": {"forms": 1}}, "forms": [{"form": "A", "Be": {"height_A": 1.46, "neighbours_A": {"Mo": [2.6, 2.66, 2.66, 2.69, 2.7, 2.73, 2.8, 2.81, 2.96, 3.04, 3.05, 3.17, 3.18]}, "next_atom_beyond_those_A": 3.91, "Voronoi_volume_A3": 15.3, "from_the_nearest_Mo_site_A": 0.1, "Bader_charge_e": 0.66}, "over_the_lowest_form_eV": {"r²SCAN": 0.0}}], "lowest_form_over_the_lowest_state_of_Be_here_eV": {"r²SCAN": 0.0, "PBEsol": 0.0, "RPBE": 0.0}}, {"defect": "Be in place of Mo, with one Mo vacancy", "searched": {"PET-MAD": {"starts": 111, "forms": 88, "paths": 260}, "r²SCAN": {"forms": 16, "paths": 9, "further_tops_looked_at": 5}}, "forms": [{"form": "A", "Be": {"height_A": 1.47, "neighbours_A": {"Mo": [2.59, 2.66, 2.66, 2.67, 2.75, 2.76, 2.79, 2.79, 2.93, 3.05, 3.05, 3.16, 3.16]}, "next_atom_beyond_those_A": 3.92, "Voronoi_volume_A3": 15.3, "from_the_nearest_Mo_site_A": 0.11, "Bader_charge_e": 0.68}, "emptiest_Mo_site_before_it_was_emptied": {"height_A": 1.36, "neighbours_A": {"Mo": [2.69, 2.71, 2.71, 2.72, 2.73, 2.73, 2.77, 2.77, 3.13, 3.14, 3.14, 3.17, 3.17]}, "next_atom_beyond_those_A": 3.85, "Voronoi_volume_A3": 15.9}, "nearest_atom_to_that_site_now_A": 2.53, "Be_to_that_A": 4.45, "over_the_lowest_form_eV": {"r²SCAN": 0.0}}, {"form": "B", "Be": {"height_A": 1.46, "neighbours_A": {"Mo": [2.58, 2.66, 2.66, 2.67, 2.69, 2.73, 2.8, 2.8, 2.96, 3.04, 3.04, 3.19, 3.2]}, "next_atom_beyond_those_A": 3.96, "Voronoi_volume_A3": 15.2, "from_the_nearest_Mo_site_A": 0.1, "Bader_charge_e": 0.66}, "emptiest_Mo_site_before_it_was_emptied": {"height_A": 1.36, "neighbours_A": {"Mo": [2.69, 2.71, 2.71, 2.72, 2.73, 2.73, 2.77, 2.77, 3.13, 3.14, 3.14, 3.17, 3.17]}, "next_atom_beyond_those_A": 3.85, "Voronoi_volume_A3": 15.9}, "nearest_atom_to_that_site_now_A": 2.53, "Be_to_that_A": 5.94, "over_the_lowest_form_eV": {"r²SCAN": 0.05}}, {"form": "C", "Be": {"height_A": 1.41, "neighbours_A": {"Mo": [2.64, 2.65, 2.65, 2.65, 2.7, 2.76, 2.8, 2.8, 2.94, 3.08, 3.08, 3.1, 3.1]}, "next_atom_beyond_those_A": 3.96, "Voronoi_volume_A3": 15.2, "from_the_nearest_Mo_site_A": 0.1, "Bader_charge_e": 0.64}, "emptiest_Mo_site_before_it_was_emptied": {"height_A": 1.36, "neighbours_A": {"Mo": [2.69, 2.71, 2.71, 2.72, 2.73, 2.73, 2.77, 2.77, 3.13, 3.14, 3.14, 3.17, 3.17]}, "next_atom_beyond_those_A": 3.85, "Voronoi_volume_A3": 15.9}, "nearest_atom_to_that_site_now_A": 2.56, "Be_to_that_A": 3.82, "over_the_lowest_form_eV": {"r²SCAN": 0.09}}, {"form": "D", "Be": {"height_A": 1.46, "neighbours_A": {"Mo": [2.59, 2.66, 2.66, 2.67, 2.68, 2.72, 2.8, 2.81, 2.95, 3.04, 3.04, 3.18, 3.18]}, "next_atom_beyond_those_A": 3.94, "Voronoi_volume_A3": 15.1, "from_the_nearest_Mo_site_A": 0.1, "Bader_charge_e": 0.68}, "emptiest_Mo_site_before_it_was_emptied": {"height_A": 1.36, "neighbours_A": {"Mo": [2.69, 2.71, 2.71, 2.72, 2.73, 2.73, 2.77, 2.77, 3.13, 3.14, 3.14, 3.17, 3.17]}, "next_atom_beyond_those_A": 3.85, "Voronoi_volume_A3": 15.9}, "nearest_atom_to_that_site_now_A": 2.55, "Be_to_that_A": 5.93, "over_the_lowest_form_eV": {"r²SCAN": 0.09}}, {"form": "E", "Be": {"height_A": 1.42, "neighbours_A": {"Mo": [2.63, 2.65, 2.65, 2.66, 2.76, 2.77, 2.77, 2.93, 3.09, 3.1, 3.1, 3.11]}, "next_atom_beyond_those_A": 3.79, "Voronoi_volume_A3": 16.7, "from_the_nearest_Mo_site_A": 0.09, "Bader_charge_e": 0.66}, "emptiest_Mo_site_before_it_was_emptied": {"height_A": 1.36, "neighbours_A": {"Mo": [2.69, 2.71, 2.71, 2.72, 2.73, 2.73, 2.77, 2.77, 3.13, 3.14, 3.14, 3.17, 3.17]}, "next_atom_beyond_those_A": 3.85, "Voronoi_volume_A3": 15.9}, "nearest_atom_to_that_site_now_A": 2.58, "Be_to_that_A": 2.67, "over_the_lowest_form_eV": {"r²SCAN": 0.12}}, {"form": "F", "Be": {"height_A": 1.42, "neighbours_A": {"Mo": [2.62, 2.66, 2.67, 2.67, 2.76, 2.76, 2.77, 3.01, 3.02, 3.02, 3.18, 3.18]}, "next_atom_beyond_those_A": 3.78, "Voronoi_volume_A3": 16.9, "from_the_nearest_Mo_site_A": 0.07, "Bader_charge_e": 0.69}, "emptiest_Mo_site_before_it_was_emptied": {"height_A": 1.36, "neighbours_A": {"Mo": [2.69, 2.71, 2.71, 2.72, 2.73, 2.73, 2.77, 2.77, 3.13, 3.14, 3.14, 3.17, 3.17]}, "next_atom_beyond_those_A": 3.85, "Voronoi_volume_A3": 15.9}, "nearest_atom_to_that_site_now_A": 2.57, "Be_to_that_A": 2.7, "over_the_lowest_form_eV": {"r²SCAN": 0.17}}, {"form": "G", "Be": {"height_A": 2.64, "neighbours_A": {"Mo": [2.66, 2.68, 2.69, 2.72, 2.72, 2.76, 2.76, 3.05, 3.05, 3.07, 3.09, 3.09, 3.16]}, "next_atom_beyond_those_A": 4.4, "Voronoi_volume_A3": 16.7, "from_the_nearest_Mo_site_A": 0.04, "Bader_charge_e": 0.64}, "emptiest_Mo_site_before_it_was_emptied": {"height_A": 1.36, "neighbours_A": {"Mo": [2.69, 2.71, 2.71, 2.72, 2.73, 2.73, 2.77, 2.77, 3.13, 3.14, 3.14, 3.17, 3.17]}, "next_atom_beyond_those_A": 3.85, "Voronoi_volume_A3": 15.9}, "nearest_atom_to_that_site_now_A": 2.55, "Be_to_that_A": 2.74, "over_the_lowest_form_eV": {"r²SCAN": 0.31}}, {"form": "H", "Be": {"height_A": 1.48, "neighbours_A": {"Mo": [2.59, 2.63, 2.63, 2.72, 2.73, 2.81, 2.81, 2.93, 3.03, 3.03, 3.19, 3.19]}, "next_atom_beyond_those_A": 3.89, "Voronoi_volume_A3": 17.0, "from_the_nearest_Mo_site_A": 0.13, "Bader_charge_e": 0.62}, "emptiest_Mo_site_before_it_was_emptied": {"height_A": 1.36, "neighbours_A": {"Mo": [2.69, 2.71, 2.71, 2.72, 2.73, 2.73, 2.77, 2.77, 3.13, 3.14, 3.14, 3.17, 3.17]}, "next_atom_beyond_those_A": 3.85, "Voronoi_volume_A3": 15.9}, "nearest_atom_to_that_site_now_A": 2.65, "Be_to_that_A": 2.84, "over_the_lowest_form_eV": {"r²SCAN": 0.42}}, {"form": "I", "Be": {"height_A": 1.46, "neighbours_A": {"Mo": [2.61, 2.66, 2.67, 2.67, 2.71, 2.82, 2.84, 2.93, 3.02, 3.09, 3.09, 3.15]}, "next_atom_beyond_those_A": 3.85, "Voronoi_volume_A3": 16.8, "from_the_nearest_Mo_site_A": 0.12, "Bader_charge_e": 0.63}, "emptiest_Mo_site_before_it_was_emptied": {"height_A": 2.61, "neighbours_A": {"Mo": [2.71, 2.71, 2.72, 2.73, 2.73, 2.73, 2.73, 2.76, 3.14, 3.14, 3.14, 3.14, 3.15, 3.19]}, "next_atom_beyond_those_A": 4.44, "Voronoi_volume_A3": 15.6}, "nearest_atom_to_that_site_now_A": 2.62, "Be_to_that_A": 2.63, "over_the_lowest_form_eV": {"r²SCAN": 0.42}}, {"form": "J", "Be": {"height_A": 2.67, "neighbours_A": {"Mo": [2.66, 2.66, 2.7, 2.71, 2.72, 2.72, 2.75, 2.76, 3.0, 3.04, 3.04, 3.09, 3.17]}, "next_atom_beyond_those_A": 4.36, "Voronoi_volume_A3": 15.4, "from_the_nearest_Mo_site_A": 0.09, "Bader_charge_e": 0.59}, "emptiest_Mo_site_before_it_was_emptied": {"height_A": 1.36, "neighbours_A": {"Mo": [2.69, 2.71, 2.71, 2.72, 2.73, 2.73, 2.77, 2.77, 3.13, 3.14, 3.14, 3.17, 3.17]}, "next_atom_beyond_those_A": 3.85, "Voronoi_volume_A3": 15.9}, "nearest_atom_to_that_site_now_A": 2.53, "Be_to_that_A": 3.22, "over_the_lowest_form_eV": {"r²SCAN": 0.46}}, {"form": "K", "Be": {"height_A": 2.64, "neighbours_A": {"Mo": [2.67, 2.69, 2.69, 2.72, 2.72, 2.76, 2.77, 3.03, 3.03, 3.05, 3.09, 3.09, 3.18]}, "next_atom_beyond_those_A": 4.42, "Voronoi_volume_A3": 16.6, "from_the_nearest_Mo_site_A": 0.04, "Bader_charge_e": 0.63}, "emptiest_Mo_site_before_it_was_emptied": {"height_A": 2.61, "neighbours_A": {"Mo": [2.71, 2.71, 2.72, 2.73, 2.73, 2.73, 2.73, 2.76, 3.14, 3.14, 3.14, 3.14, 3.15, 3.19]}, "next_atom_beyond_those_A": 4.44, "Voronoi_volume_A3": 15.6}, "nearest_atom_to_that_site_now_A": 2.6, "Be_to_that_A": 2.7, "over_the_lowest_form_eV": {"r²SCAN": 0.68}}], "lowest_form_over_the_lowest_state_of_Be_here_eV": {"r²SCAN": 2.63, "PBEsol": 2.63, "RPBE": 2.4}, "main_hops": [{"hop": 1, "between_forms": ["E", "F"], "atoms_that_move_A": [["Be", 2.64]], "Be_at_the_top": {"height_A": 1.24, "neighbours_A": {"Mo": [2.56, 2.57, 2.62, 2.64, 2.64, 2.72, 2.88]}, "next_atom_beyond_those_A": 3.3, "Voronoi_volume_A3": 18.3}, "top_over_its_two_ends_eV": {"r²SCAN": [0.27, 0.22]}, "top_over_the_lowest_form_eV": {"r²SCAN": 0.39}}, {"hop": 2, "between_forms": ["G", "I"], "atoms_that_move_A": [["Be", 2.65]], "Be_at_the_top": {"height_A": 1.96, "neighbours_A": {"Mo": [2.58, 2.59, 2.6, 2.6, 2.62, 2.62]}, "next_atom_beyond_those_A": 3.31, "Voronoi_volume_A3": 18.4}, "top_over_its_two_ends_eV": {"r²SCAN": [0.49, 0.38]}, "top_over_the_lowest_form_eV": {"r²SCAN": 0.81}}, {"hop": 3, "between_forms": ["A", "I"], "atoms_that_move_A": [["Mo", 2.6]], "Mo_at_the_top": {"height_A": 1.83, "neighbours_A": {"Mo": [2.66, 2.66, 2.67, 2.69, 2.69, 2.7]}, "next_atom_beyond_those_A": 3.18, "Voronoi_volume_A3": 19.0, "Bader_charge_e": 0.09}, "top_over_its_two_ends_eV": {"r²SCAN": [1.4, 0.98]}, "top_over_the_lowest_form_eV": {"r²SCAN": 1.4}}, {"hop": 4, "between_forms": ["one that isn't listed", "F"], "atoms_that_move_A": [["Mo", 2.44]], "Mo_at_the_top": {"height_A": 2.07, "neighbours_A": {"Mo": [2.56, 2.62, 2.7, 2.75, 2.77], "Be": [2.67]}, "next_atom_beyond_those_A": 3.14, "Voronoi_volume_A3": 19.0, "Bader_charge_e": 0.03}, "top_over_the_lowest_form_eV": {"r²SCAN": 1.41}}, {"hop": 5, "between_forms": ["H", "C"], "atoms_that_move_A": [["Mo", 2.69]], "Mo_at_the_top": {"height_A": 1.31, "neighbours_A": {"Mo": [2.62, 2.63, 2.63, 2.77, 2.77, 2.84, 3.1, 3.1], "Be": [3.11]}, "next_atom_beyond_those_A": 3.58, "Voronoi_volume_A3": 19.1, "Bader_charge_e": 0.07}, "top_over_its_two_ends_eV": {"r²SCAN": [1.05, 1.38]}, "top_over_the_lowest_form_eV": {"r²SCAN": 1.47}}, {"hop": 6, "between_forms": ["J", "K"], "atoms_that_move_A": [["Mo", 2.57]], "Mo_at_the_top": {"height_A": 1.82, "neighbours_A": {"Mo": [2.56, 2.62, 2.72, 2.75, 2.79, 2.98, 3.13, 3.2], "Be": [2.67]}, "next_atom_beyond_those_A": 3.53, "Voronoi_volume_A3": 18.7}, "top_over_its_two_ends_eV": {"r²SCAN": [1.02, 0.8]}, "top_over_the_lowest_form_eV": {"r²SCAN": 1.48}}], "lowest_route_along_[1-10]": {"hops_in_a_repeat": 14, "repeat_A": {"[1-10]": 4.46, "[11-1]": 0.0}, "highest_hop": 6, "migration_barrier_eV": {"r²SCAN": 1.48, "PBEsol": 1.37, "RPBE": 1.32}}, "lowest_route_along_[11-1]": {"hops_in_a_repeat": 6, "repeat_A": {"[1-10]": 0.0, "[11-1]": 2.73}, "highest_hop": 5, "migration_barrier_eV": {"r²SCAN": 1.47, "PBEsol": 1.37, "RPBE": 1.31}}}, {"defect": "Be as an interstitial, or on a site beside an interstitial Mo atom", "searched": {"PET-MAD": {"starts": 119, "forms": 20, "paths": 218}, "r²SCAN": {"forms": 3, "paths": 3, "further_tops_looked_at": 2}}, "forms": [{"form": "A", "Be": {"height_A": 0.0, "neighbours_A": {"Mo": [2.11, 2.11, 2.17, 2.17, 2.3, 2.31]}, "next_atom_beyond_those_A": 3.15, "Voronoi_volume_A3": 10.5, "from_the_nearest_Mo_site_A": 1.88, "Bader_charge_e": 1.02}, "over_the_lowest_form_eV": {"r²SCAN": 0.0}}, {"form": "B", "Be": {"height_A": 1.22, "neighbours_A": {"Mo": [2.09, 2.09]}, "next_atom_beyond_those_A": 2.5, "Voronoi_volume_A3": 12.4, "from_the_nearest_Mo_site_A": 0.99, "Bader_charge_e": 1.11}, "Mo_atom_farthest_off_a_site": {"height_A": 1.2, "neighbours_A": {"Be": [2.09], "Mo": [2.37]}, "next_atom_beyond_those_A": 2.66, "Voronoi_volume_A3": 13.8, "from_the_nearest_Mo_site_A": 1.13}, "Be_to_that_A": 2.09, "host_atoms_well_off_their_sites": 1, "over_the_lowest_form_eV": {"r²SCAN": 0.47}}, {"form": "C", "Be": {"height_A": 1.24, "neighbours_A": {"Mo": [2.04, 2.08, 2.24, 2.25, 2.26, 2.26]}, "next_atom_beyond_those_A": 3.42, "Voronoi_volume_A3": 10.4, "from_the_nearest_Mo_site_A": 1.54, "Bader_charge_e": 1.01}, "over_the_lowest_form_eV": {"r²SCAN": 0.6}}], "lowest_form_over_the_lowest_state_of_Be_here_eV": {"r²SCAN": 1.9, "PBEsol": 1.97, "RPBE": 1.83}, "main_hops": [{"hop": 1, "between_forms": ["C", "B"], "atoms_that_move_A": [["Be", 2.43], ["Mo", 1.01]], "Be_at_the_top": {"height_A": 1.74, "neighbours_A": {"Mo": [2.06, 2.1, 2.22, 2.26, 2.31, 2.4]}, "next_atom_beyond_those_A": 2.93, "Voronoi_volume_A3": 10.8, "Bader_charge_e": 1.01}, "top_over_its_two_ends_eV": {"r²SCAN": [0.38, 0.5]}, "top_over_the_lowest_form_eV": {"r²SCAN": 0.97}}, {"hop": 2, "between_forms": ["A", "C"], "atoms_that_move_A": [["Be", 2.87]], "Be_at_the_top": {"height_A": 0.86, "neighbours_A": {"Mo": [2.1, 2.13, 2.13, 2.17]}, "next_atom_beyond_those_A": 2.62, "Voronoi_volume_A3": 11.4, "Bader_charge_e": 0.98}, "top_over_its_two_ends_eV": {"r²SCAN": [1.37, 0.77]}, "top_over_the_lowest_form_eV": {"r²SCAN": 1.37}}], "lowest_route_along_[1-10]": {"hops_in_a_repeat": 2, "repeat_A": {"[1-10]": 4.46, "[11-1]": 0.0}, "highest_hop": 1, "migration_barrier_eV": {"r²SCAN": 0.97, "PBEsol": 0.93, "RPBE": 0.89}}, "lowest_route_along_[11-1]": {"hops_in_a_repeat": 2, "repeat_A": {"[1-10]": 4.46, "[11-1]": 2.73}, "highest_hop": 2, "migration_barrier_eV": {"r²SCAN": 1.37, "PBEsol": 1.28, "RPBE": 1.23}}}], "result": {"in the perfect crystal": {"carried_in_r²SCAN_by": "Be as an interstitial, or on a site beside an interstitial Mo atom", "activation_energy_eV": {"r²SCAN": 3.95, "PBEsol": 3.96, "RPBE": 3.72}}, "along [1-10]": {"carried_in_r²SCAN_by": "Be as an interstitial, or on a site beside an interstitial Mo atom", "activation_energy_eV": {"r²SCAN": 2.88, "PBEsol": 2.9, "RPBE": 2.72}}, "along [11-1]": {"carried_in_r²SCAN_by": "Be as an interstitial, or on a site beside an interstitial Mo atom", "activation_energy_eV": {"r²SCAN": 3.27, "PBEsol": 3.25, "RPBE": 3.06}}, "segregation_energy_eV_negative_if_bound": {"r²SCAN": -0.18, "PBEsol": -0.12, "RPBE": -0.14}, "easiest_top_over_the_lowest_state_in_the_perfect_crystal_eV": {"r²SCAN": 2.7, "PBEsol": 2.78, "RPBE": 2.58}, "easiest_direction_less_the_perfect_crystal_eV": {"r²SCAN": -1.08, "PBEsol": -1.06, "RPBE": -1.0}, "agreement": "The methods agree on the sign. In r²SCAN, PBEsol and RPBE the activation energy is lower along the boundary. They span 0.08 eV, or 7% of the largest.", "with_the_segregation_energy_counted": {"about": "That difference plus the segregation energy is the change in the activation energy of the flux of Be, while it's dilute and in equilibrium with the perfect crystal. A strongly bound one soon fills its sites, and then gains less.", "easiest_direction_less_the_perfect_crystal_eV": {"r²SCAN": -1.26, "PBEsol": -1.18, "RPBE": -1.15}, "agreement": "The methods agree on the sign. In r²SCAN, PBEsol and RPBE that flux has a lower activation energy along the boundary. They span 0.11 eV, or 9% of the largest."}, "log10_rates": {"about": "The common logarithm of (kT/h) exp(−E/kT), per second, with that activation energy as E. The prefactor is assumed, and entropies and correlation are left out, so it may be off by a few powers of ten.", "at_100_C": {"easiest direction": {"r²SCAN": -26.0, "PBEsol": -26.3, "RPBE": -23.8, "spread": 2.5}, "perfect crystal": {"r²SCAN": -40.5, "PBEsol": -40.6, "RPBE": -37.4, "spread": 3.2}}, "at_400_C": {"easiest direction": {"r²SCAN": -8.4, "PBEsol": -8.6, "RPBE": -7.2, "spread": 1.4}, "perfect crystal": {"r²SCAN": -16.4, "PBEsol": -16.5, "RPBE": -14.7, "spread": 1.8}}}}, "structures": {"of": "Be as an interstitial, or on a site beside an interstitial Mo atom, at the boundary, relaxed in r²SCAN", "cell_A": [[8.9117, 0.0, 0.0], [4.4559, 8.186, 0.0], [0.0, 0.0, 25.8702]], "boundary_at_z_A": 12.94, "symbols": "Mo Mo Mo Mo Mo Mo Mo Mo Mo Mo Mo Mo Mo Mo Mo Mo Mo Mo Mo Mo Mo Mo Mo Mo Mo Mo Mo Mo Mo Mo Mo Mo Mo Mo Mo Mo Mo Mo Mo Mo Mo Mo Mo Mo Mo Mo Mo Mo Mo Mo Mo Mo Mo Mo Mo Mo Mo Mo Mo Mo Mo Mo Mo Mo Mo Mo Mo Mo Mo Mo Mo Mo Mo Mo Mo Mo Mo Mo Mo Mo Mo Mo Mo Mo Mo Mo Mo Mo Mo Mo Mo Mo Mo Mo Mo Mo Mo Mo Mo Mo Mo Mo Mo Mo Mo Mo Mo Mo Mo Mo Mo Mo Mo Mo Mo Mo Mo Mo Mo Mo Be", "lowest_form_A": [[2.23, 0.47, 0.0], [0.0, 2.27, 1.36], [0.0, 2.27, 24.51], [6.68, 0.47, 0.0], [4.46, 2.27, 1.36], [4.46, 2.27, 24.51], [6.68, 3.2, 0.0], [4.46, 5.0, 1.36], [4.46, 5.0, 24.51], [6.68, 5.92, 0.0], [4.46, 7.73, 1.36], [4.46, 7.73, 24.51], [11.14, 3.2, 0.0], [8.91, 5.0, 1.36], [8.91, 5.0, 24.51], [11.14, 5.92, 0.0], [8.91, 7.73, 1.36], [8.91, 7.73, 24.51], [2.23, 1.37, 2.6], [-0.0, 0.44, 3.88], [2.22, 2.26, 5.16], [-0.01, 1.36, 6.45], [2.22, 0.45, 7.73], [-0.01, 2.27, 9.02], [2.22, 1.36, 10.3], [-0.01, 0.46, 11.57], [-0.01, 0.45, 14.3], [2.22, 1.36, 15.57], [-0.01, 2.27, 16.85], [2.22, 0.45, 18.14], [-0.01, 1.36, 19.42], [2.22, 2.26, 20.71], [-0.0, 0.44, 21.99], [2.23, 1.37, 23.27], [6.68, 1.37, 2.6], [4.45, 0.45, 3.88], [6.68, 2.27, 5.16], [4.45, 1.36, 6.44], [6.68, 0.45, 7.73], [4.45, 2.28, 8.99], [6.67, 1.36, 10.3], [4.44, 0.33, 11.39], [6.7, 2.24, 12.94], [4.44, 0.33, 14.48], [6.67, 1.36, 15.57], [4.45, 2.27, 16.88], [6.68, 0.45, 18.14], [4.45, 1.36, 19.43], [6.68, 2.26, 20.71], [4.45, 0.44, 21.99], [6.68, 1.37, 23.27], [6.68, 4.1, 2.6], [4.45, 3.17, 3.88], [6.68, 4.99, 5.16], [4.45, 4.09, 6.44], [6.68, 3.18, 7.73], [4.45, 5.02, 8.98], [6.69, 4.09, 10.3], [4.44, 3.35, 11.45], [6.66, 4.99, 12.94], [4.44, 3.34, 14.43], [6.68, 4.09, 15.58], [4.45, 5.02, 16.89], [6.68, 3.18, 18.14], [4.45, 4.09, 19.43], [6.68, 4.99, 20.71], [4.45, 3.17, 21.99], [6.68, 4.1, 23.27], [6.68, 6.83, 2.6], [4.45, 5.9, 3.89], [6.68, 7.72, 5.16], [4.45, 6.82, 6.44], [6.68, 5.91, 7.73], [4.45, 7.74, 9.02], [6.66, 6.8, 10.3], [4.44, 5.97, 11.56], [6.68, 7.71, 12.94], [4.44, 5.97, 14.31], [6.66, 6.8, 15.57], [4.45, 7.74, 16.86], [6.67, 5.9, 18.14], [4.45, 6.82, 19.43], [6.68, 7.72, 20.71], [4.45, 5.9, 21.99], [6.68, 6.83, 23.27], [11.14, 4.1, 2.6], [8.91, 3.17, 3.88], [11.14, 4.99, 5.16], [8.91, 4.09, 6.45], [11.13, 3.18, 7.73], [8.9, 5.0, 9.01], [11.12, 4.09, 10.3], [8.9, 3.19, 11.57], [11.14, 5.0, 12.94], [8.9, 3.19, 14.3], [11.12, 4.09, 15.58], [8.9, 4.99, 16.86], [11.13, 3.18, 18.14], [8.91, 4.08, 19.42], [11.13, 4.99, 20.71], [8.91, 3.17, 21.98], [11.14, 4.1, 23.27], [11.14, 6.83, 2.6], [8.91, 5.9, 3.88], [11.14, 7.72, 5.16], [8.91, 6.82, 6.44], [11.14, 5.91, 7.73], [8.9, 7.71, 8.97], [11.14, 6.8, 10.3], [8.9, 5.88, 11.57], [11.12, 7.71, 12.94], [8.9, 5.87, 14.3], [11.14, 6.8, 15.57], [8.9, 7.7, 16.9], [11.14, 5.9, 18.14], [8.91, 6.81, 19.43], [11.14, 7.72, 20.71], [8.91, 5.9, 21.99], [11.14, 6.83, 23.27], [2.19, 2.24, 12.94], [4.45, 1.77, 12.93]], "top_of_the_easiest_route_A": [[2.23, 0.47, 0.0], [0.0, 2.27, 1.36], [0.0, 2.27, 24.51], [6.68, 0.47, 0.0], [4.46, 2.27, 1.36], [4.46, 2.27, 24.51], [6.68, 3.2, 0.0], [4.46, 5.0, 1.36], [4.46, 5.0, 24.51], [6.68, 5.92, 0.0], [4.46, 7.73, 1.36], [4.46, 7.73, 24.51], [11.14, 3.2, 0.0], [8.91, 5.0, 1.36], [8.91, 5.0, 24.51], [11.14, 5.92, 0.0], [8.91, 7.73, 1.36], [8.91, 7.73, 24.51], [2.23, 1.4, 2.6], [0.01, 0.5, 3.9], [2.24, 2.35, 5.18], [0.02, 1.47, 6.48], [2.25, 0.58, 7.75], [0.01, 2.43, 9.06], [2.27, 1.64, 10.26], [-0.39, 1.09, 11.9], [2.14, 2.05, 13.0], [-0.06, 0.23, 14.34], [2.19, 1.19, 15.59], [-0.03, 2.11, 16.86], [2.2, 0.32, 18.14], [-0.02, 1.26, 19.42], [2.21, 2.19, 20.71], [-0.01, 0.39, 21.99], [2.22, 1.34, 23.27], [6.69, 1.4, 2.61], [4.46, 0.5, 3.89], [6.7, 2.35, 5.17], [4.47, 1.47, 6.45], [6.7, 0.59, 7.74], [4.46, 2.46, 9.01], [6.6, 1.58, 10.29], [4.4, 0.74, 11.6], [6.56, 2.13, 13.05], [4.41, 0.23, 14.3], [6.64, 1.19, 15.6], [4.42, 2.11, 16.86], [6.66, 0.32, 18.15], [4.43, 1.26, 19.42], [6.67, 2.19, 20.71], [4.44, 0.39, 21.99], [6.68, 1.34, 23.27], [6.69, 4.13, 2.61], [4.46, 3.23, 3.89], [6.7, 5.08, 5.17], [4.47, 4.2, 6.46], [6.7, 3.32, 7.74], [4.47, 5.17, 9.04], [6.67, 4.24, 10.32], [4.41, 3.47, 11.62], [6.65, 4.83, 13.02], [4.4, 2.96, 14.29], [6.64, 3.92, 15.59], [4.42, 4.84, 16.86], [6.65, 3.05, 18.15], [4.43, 3.98, 19.42], [6.67, 4.92, 20.71], [4.44, 3.12, 21.98], [6.68, 4.07, 23.27], [6.69, 6.86, 2.61], [4.46, 5.96, 3.89], [6.69, 7.81, 5.18], [4.48, 6.93, 6.47], [6.71, 6.02, 7.7], [4.49, 7.91, 9.08], [6.89, 6.8, 10.18], [4.46, 6.19, 11.62], [6.66, 7.5, 13.09], [4.41, 5.68, 14.29], [6.65, 6.64, 15.59], [4.43, 7.56, 16.86], [6.66, 5.78, 18.15], [4.43, 6.72, 19.42], [6.67, 7.65, 20.71], [4.44, 5.85, 21.98], [6.68, 6.8, 23.27], [11.14, 4.13, 2.61], [8.92, 3.23, 3.9], [11.16, 5.08, 5.17], [8.94, 4.19, 6.46], [11.16, 3.33, 7.73], [8.98, 5.14, 9.01], [11.15, 4.31, 10.33], [8.89, 3.64, 11.67], [11.1, 4.8, 13.04], [8.86, 2.98, 14.33], [11.1, 3.9, 15.58], [8.88, 4.84, 16.87], [11.11, 3.05, 18.14], [8.89, 3.98, 19.42], [11.12, 4.92, 20.71], [8.9, 3.12, 21.98], [11.13, 4.07, 23.27], [11.14, 6.86, 2.61], [8.92, 5.96, 3.9], [11.16, 7.81, 5.18], [8.94, 6.92, 6.45], [11.17, 6.06, 7.76], [8.96, 7.9, 9.01], [11.17, 7.03, 10.36], [8.94, 6.26, 11.66], [11.08, 7.51, 13.06], [8.88, 5.68, 14.32], [11.1, 6.64, 15.59], [8.88, 7.57, 16.86], [11.11, 5.78, 18.14], [8.89, 6.72, 19.42], [11.12, 7.65, 20.71], [8.9, 5.85, 21.99], [11.14, 6.8, 23.27], [1.17, -0.04, 11.19]]}, "notes_on_the_results": {"doubts": ["For Be as an interstitial, or on a site beside an interstitial Mo atom, at the boundary: at its highest point along [1-10] the two sides have sheared by 0.4 Å, which one defect couldn't do to a wide boundary, so that barrier may depend on the cell's width."]}, "run_times": ["search for forms and paths on the learned potential PET-MAD, 19 runs (119 to 129 atoms): 1 to 1,739 s each on 8 vCPUs (AMD EPYC 9755).", "search for forms and paths on the learned potential PET-MAD, 2 runs (119 to 121 atoms): 721 to 1,893 s each on 16 vCPUs (AMD EPYC 9755, Intel Xeon 6975P-C).", "force constants on the learned potential PET-MAD, from which DFT's optimiser starts, 12 runs (119 to 121 atoms): 30 to 160 s each on 8 vCPUs (AMD EPYC 9755).", "r²SCAN relaxations of forms, paths and saddles in the DFT code, 14 runs (119 to 121 atoms): 13 to 183 s each on one H100.", "r²SCAN single point, with a search for lower electronic states, in the DFT code, 33 runs (119 to 129 atoms): 33 to 54 s each on one H100.", "PBEsol stresses of the perfect crystal, for its lattice, in the DFT code (1 atoms): 5 s on 16 vCPUs (AMD EPYC).", "PBEsol single point, with a search for lower electronic states, in the DFT code, 14 runs (119 to 129 atoms): 19 to 39 s each on one H100.", "RPBE stresses of the perfect crystal, for its lattice, in the DFT code (1 atoms): 4 s on 16 vCPUs (AMD EPYC).", "RPBE single point, with a search for lower electronic states, in the DFT code, 14 runs (119 to 129 atoms): 16 to 32 s each on one H100.", "r²SCAN single point, with a search for lower electronic states, in the DFT code (120 atoms): 39 s on one H200.", "PBEsol single point, with a search for lower electronic states, in the DFT code (120 atoms): 22 s on one H200.", "RPBE single point, with a search for lower electronic states, in the DFT code (120 atoms): 23 s on one H200.", "r²SCAN relaxations of forms, paths and saddles in the DFT code, 12 runs (127 to 129 atoms): 339 to 1,246 s each on 8 vCPUs (AMD EPYC 9755).", "r²SCAN single point, with a search for lower electronic states, in the DFT code (128 atoms): 265 s on 16 vCPUs (AMD EPYC).", "PBEsol single point, with a search for lower electronic states, in the DFT code (128 atoms): 143 s on 16 vCPUs (AMD EPYC).", "RPBE single point, with a search for lower electronic states, in the DFT code (128 atoms): 108 s on 16 vCPUs (AMD EPYC)."]}